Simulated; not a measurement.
{"fragment": "HI", "formula": "HI", "face": "ε-TaN(10-11)", "about": "Part of a network of reactions for the thermal atomic layer deposition of TaN on itself. The slab was cut from the crystal at rev-vdW-DF2's lattice (a = 5.210, c = 2.913 Å), and is 9.2 Å thick, with its lowest 58% of atoms held and N outermost. In rev-vdW-DF2 it had the lowest surface energy of 12 endings with the film's own formula, of 4 low-index faces that aren't polar, each in its smallest cell. In rev-vdW-DF2's tests of this slab with Cl, CO and an adatom, a finer k-mesh than the energies' moved an energy of adsorption by up to 0.02 eV (0.7%), a wider cell (where the site was the same) by 0.006 eV (0.3%), and more held layers by 0.03 eV (1.1%), where the percentages are of those energies' mean size. Vibrations are taken on a rigid slab, so by the reduced mass the stretch of a bond to one of its N, other than H's, can be a quarter or more too low. The film is taken to be this form of the crystal, though it may grow in another, or be amorphous.", "method": "Plane-wave PAW DFT. rev-vdW-DF2 made the structures and vibrations, from starts that learned potentials proposed, and r²SCAN+rVV10, optB88-vdW and RPBE are single points on those structures. optB88-vdW is close kin to rev-vdW-DF2, so their agreement shows little, and RPBE has no dispersion, so it binds large fragments too weakly. A star marks what is adsorbed. Each fragment is alone in its cell on a clean face, where a film that grows is crowded and rough. Energies are electronic, with no zero-point energy unless they say so. The slab is Ta48N48, with its lowest 56 atoms held, in a cell of 1.12 nm² by 25 Å, with a dipole correction. Its k-mesh is 2×2 shifted for structures and 3×3 shifted for energies, which are extrapolated from a Gaussian smearing of 0.2 eV. Each energy had a search for lower electronic states. rev-vdW-DF2's also tested for a magnet, and the other methods have spin only where it found one. Free molecules and solids were relaxed in rev-vdW-DF2 too, in cells and meshes of their own, and each method has one cutoff for them and the slab. Atoms count as bonded within 1.22 times the sum of their covalent radii plus 0.1 Å, and hollows of different stacking aren't told apart. Wavenumbers are with the slab held still, so by the reduced mass the stretch of a bond to one of its atoms is too low, by up to about half where that atom is much the lighter.", "search": "The learned potential PET-MAD relaxed 32 starts, which were made by docking it at random sites. It then tried 16 changes to the lowest. Another learned potential relaxed 48 more starts. DFT relaxed 5 of the proposed structures.", "known_errors": ["Against 9 binding energies of H, O and small molecules on Ru, Rh and Ir, derived from measurements, the mean absolute error was 0.33 eV (29% of the mean size) in rev-vdW-DF2, 0.49 (43%) in r²SCAN+rVV10, 0.33 (29%) in optB88-vdW and 0.29 (25%) in RPBE. In rev-vdW-DF2, all of them were too strong. RPBE's error is mostly that of NH₃ and two alkanes, which it binds too weakly or not at all. In rev-vdW-DF2, 7 differences between them of over 0.2 eV (0.61 on average) were 25% off, and 100% had the right sign. So rev-vdW-DF2 missed our pass mark (0.2 eV and 25%, with differences under 50% off and 85% right in sign). Trends between faces are barely tested. No measured case had a halogen, a precursor or a large ligand, or was on Mo or a compound.", "A random 75 early fragments were searched again, about three times as hard and from another seed. In rev-vdW-DF2 that found a state over 0.1 eV lower (3% of a mean formation energy) in 6 of them, by at most 0.8 eV. The larger ones among them had had about 50 to 65 starts on PET-MAD, where later ones have 112."], "first_starts_that_became_something_else_on_PET-MAD": {"H* + I*": 22}, "adsorption_energy_eV": {"reaction": "HI(g) → HI*", "rev-vdW-DF2": -1.12, "r²SCAN+rVV10": -1.23, "optB88-vdW": -1.15, "RPBE": -0.52, "range": "0.71 eV, 71% of their mean size (0.11 eV without RPBE)", "signs": "agree"}, "desorption": {"about": "Whole, by detailed balance with an ideal gas, assuming that every collision sticks with no barrier, on 15 sites a nm². It may react sooner. The adsorbate's atoms vibrate harmonically on a rigid slab, with imaginary modes and those under 50 cm⁻¹ raised to that, which understates the entropy of what is loosely bound.", "°C": [200, 300, 400], "rev-vdW-DF2_zero_point_change_on_adsorbing_eV": 0.02, "free_energy_of_adsorption_at_10_Pa_eV": {"rev-vdW-DF2": [-0.03, 0.19, 0.41], "r²SCAN+rVV10": [-0.14, 0.09, 0.31], "optB88-vdW": [-0.06, 0.16, 0.39], "RPBE": [0.57, 0.79, 1.02]}, "log10_rate_constant_per_s": {"rev-vdW-DF2": [3.5, 5.5, 6.9], "r²SCAN+rVV10": [2.4, 4.6, 6.1], "optB88-vdW": [3.2, 5.3, 6.7], "RPBE": [9.9, 10.8, 11.4], "range": [7.5, 6.2, 5.3], "range_without_RPBE": [1.1, 0.9, 0.8]}}, "in_rev-vdW-DF2": {"bonded": "I to 2 Ta", "bonds_to_the_slab_Å": {"I1–Ta(s)": [2.81, 3.21]}, "own_bonds_Å": {"I1–H2": 1.76}, "bader_charge_e": -0.18, "bader_charges_e": {"I1": -0.07, "H2": -0.12}, "work_function_eV": {"clean": 4.28, "with_it": 4.02}, "d_band_centre_of_the_bonded_atoms_when_clean_eV": 0.88, "largest_move_of_a_slab_atom_Å": 0.04, "wavenumbers_cm-1": "40 46 110 351 489 1461", "structure_Å": "I1 0.00 0.00 1.71; H2 -1.34 0.71 2.60; Ta(s) -1.61 -1.05 -0.87; Ta(s) 0.65 1.58 -0.53"}, "doubts": ["Some of these results are doubtful; see the notes after them."], "notes_on_the_results": {"doubts": ["In DFT 1 of its 5 starts didn't stay whole, and the lowest of those became H* + I*, so this minimum may be a high and short-lived one, whose energy is no guide to how strongly the face binds it."]}, "run_times": ["a search for a fragment's poses with the learned potential PET-MAD (98 atoms): 175 s on 16 vCPUs (AMD EPYC).", "relaxations with a learned potential, and not DFT (98 atoms): 8 s on one shared H100.", "rev-vdW-DF2 relaxation of a slab, 6 runs (96 to 98 atoms): 72 to 429 s each on 16 vCPUs (AMD EPYC, Intel Xeon).", "rev-vdW-DF2 single point on a slab, with a search for lower electronic states, 3 runs (96 to 98 atoms): 51 to 2,783 s each on 16 vCPUs (Intel Xeon).", "r²SCAN+rVV10 single point on a slab, with a search for lower electronic states, 2 runs (96 to 98 atoms): 266 to 514 s each on 16 vCPUs (AMD EPYC, Intel Xeon).", "optB88-vdW single point on a slab, with a search for lower electronic states, 2 runs (96 to 98 atoms): 78 to 147 s each on 16 vCPUs (AMD EPYC, Intel Xeon).", "RPBE single point on a slab, with a search for lower electronic states, 2 runs (96 to 98 atoms): 90 to 153 s each on 16 vCPUs (AMD EPYC, Intel Xeon).", "rev-vdW-DF2 force constants of an adsorbate by finite differences in the DFT code (98 atoms): 730 s on 16 vCPUs (Intel Xeon)."]}